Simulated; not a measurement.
{"formula": "Ba2InGa4Ge3", "space_group": "P-4m2", "property": "plasma frequency and Fermi velocity", "method": {"name": "r²SCAN", "program": "The DFT code and BoltzTraP2 26.3.1", "known_error": "In our tests on 28 metals, its plasma frequencies missed the measured ones by 13% in the median and were mostly too high, most of all in the magnets Fe and FeSn, at 1.7 and 2.6 times the measured."}, "notes": ["BoltzTraP2 interpolated the bands from 550 irreducible k-points. The sums over the Fermi surface are at 300 K, without spin–orbit coupling. The plasma frequency is Drude's, unscreened. All electrons are taken to have one mean free path λ, which isn't calculated. Correlations that make electrons heavier are left out."], "structure": {"cell": {"a": 4.837, "c": 10.205}, "sites": [["Ba", "2g", 0, 0.5, 0.2553], ["In", "1a", 0, 0, 0], ["Ga", "1c", 0.5, 0.5, 0.5], ["Ga", "1d", 0, 0, 0.5], ["Ga", "2g", 0, 0.5, 0.8691], ["Ge", "1b", 0.5, 0.5, 0], ["Ge", "2g", 0, 0.5, 0.616]], "relaxed_in": "r²SCAN", "starting_structure": "a calculated one from the Alexandria database"}, "values": {"plasma_frequency_eV": 4.51, "rms_fermi_velocity_1e5_m_per_s": 8.51, "resistivity_times_mean_free_path_1e-16_ohm_m2": 22.6, "lowest_plasma_frequency_eV": 0.89, "highest_plasma_frequency_eV": 5.49, "resistivity_times_mean_free_path_along_best_axis_1e-16_ohm_m2": 15.5, "resistivity_times_mean_free_path_along_worst_axis_1e-16_ohm_m2": 313}, "ground_state": {"method": "r²SCAN", "program": "dft", "energy_above_hull_meV_per_atom": 83, "magnetic_order": "none"}, "notes_on_the_results": {"notes": ["The plasma frequency is 5.49 eV in the ab plane and 0.89 along c, with a root mean square of 4.51. On their own k-mesh, these sums have 0.26 states per eV and atom at the Fermi level.", "The resistivity times λ is 15.5 × 10⁻¹⁶ Ω m² in the ab plane and 313 along c, with a harmonic mean of 22.6."]}, "run_times": {"this_property": ["r²SCAN single point with band energies (10 atoms, 192 k-points, bands at 40 k-points): 22 s on 4 vCPUs (AMD EPYC).", "r²SCAN single point with band energies, 6 runs (10 atoms, 192 k-points): from 12 s (bands at 105 k-points) to 41 s (bands at 320 k-points) on 16 vCPUs (AMD EPYC), summing to 2.7 min.", "BoltzTraP2, band interpolation and Boltzmann transport, 4 runs (10 atoms): from 7 s (5 bands, 40 irreducible k-points) to 10 s (6 bands, 550 irreducible k-points) on 4 vCPUs (AMD EPYC), summing to 35 s.", "Together these used 46 vCPU-minutes."]}}